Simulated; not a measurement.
{"formula": "Y2Ni2In", "space_group": "Cmmm", "property": "surface energy and work function", "of": {"face": "(0 0 1)", "terminations": ["Ni2In, with 2 Y at 1.86 Å beneath it as cut", "2 Y, with Ni2In at 1.86 Å beneath it as cut"]}, "method": {"name": "r²SCAN on a slab", "program": "dft", "known_error": "In our r²SCAN tests, work functions were 0.2 eV too low on average and up to 0.7 (37 faces of 16 crystals), and five elements' mean surface energies within 21% of measurement; compounds' are untested."}, "notes": ["The slab has no spin, so any moment that Ni would take up at the face is left out.", "The surface stress is rough: in our test on one face of a metal, it went from 0.8 to 1.9 N/m with the mesh and the thickness.", "The cut breaks 21.9 Y–Ni (2.82 to 2.96 Å) and 14.6 Y–In (3.31 Å) bonds per nm², for the two new faces together.", "The slab's two sides differ, so its energy and stress are their means, and any pair of numbers is in the order of the terminations.", "The slab is bare and stoichiometric. A learned potential (PET-OMat) chose its cut and starting positions, from which r²SCAN relaxed it, with its middle held. A reconstruction may have been missed, and no other thickness was tried."], "structure": {"cell": {"a": 3.856, "b": 14.214, "c": 3.71}, "sites": [["Y", "4i", 0, 0.1372, 0], ["Ni", "4j", 0, 0.2995, 0.5], ["In", "2c", 0.5, 0, 0.5]], "relaxed_in": "r²SCAN", "starting_structure": "a calculated one from the Materials Project", "slab": {"atoms": 20, "thickness_A": 14.8, "surface_cell": {"a": 3.86, "b": 7.36, "gamma": 74.8}}}, "values": {"mean_surface_energy_J_per_m2": 1.52, "work_function_eV": [4.37, 3.19], "mean_tensile_surface_stress_averaged_over_directions_N_per_m": 1.1, "outer_atoms_move_out_from_slab_middle_A": [{"Ni": -0.02, "In": -0.05}, {"Y": -0.14}]}, "ground_state": {"method": "r²SCAN", "program": "dft", "energy_above_hull_meV_per_atom": 0, "magnetic_order": "none"}, "notes_on_the_results": {"notes": ["Another cut of this face gives 1.57 J/m²."]}, "run_times": {"this_property": ["The learned potential PET-OMat, first guess at the structure, which DFT may not use (5 atoms): 10 s on 4 vCPUs (AMD EPYC).", "The learned potential PET-OMat, screening and relaxations of candidate slabs, 3 runs (at most 112 atoms): from 24 s (1 face) to 79 s (12 faces) on 16 vCPUs (Intel Xeon), summing to 2.2 min.", "r²SCAN relaxation in a fixed cell, 4 runs (cell with vacuum, 5 steps): from 20 s (10 atoms, 100 k-points) to 81 s (40 atoms, 30 k-points) on 16 vCPUs, summing to 3.1 min.", "r²SCAN single point, 4 runs: from 44 s (5 atoms, 2,160 k-points) to 49 s (10 atoms, 225 k-points, cell with vacuum) on 4 vCPUs (AMD EPYC), summing to 3.1 min.", "r²SCAN single point, 4 runs: from 25 s (10 atoms, 1,080 k-points) to 88 s (40 atoms, 60 k-points, cell with vacuum) on 16 vCPUs (AMD EPYC), summing to 3.4 min.", "Together these used 2.5 vCPU-hours.", "These runs were for 4 cuts of its faces together."]}}